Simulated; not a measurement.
{"formula": "GaAs", "space_group": "F-43m", "property": "a dopant's or impurity's charge states, levels and formation energy", "of": {"defect": "Sb on Ga's site"}, "series": ["Guests on Ga's site in GaAs (F-43m)", "Sb on Ga's site in different crystals"], "results": {"r²SCAN": {"method": {"name": "r²SCAN supercell at one k-point, searched from several starting structures in PBEsol, corrected for its size, and set against HSE06's band edges, with the energies of the states that are stable or nearly so from a larger supercell of 128 atoms at four k-points", "program": "VASP 6.6.1 for the supercells and the alignment of the band edges, and our DFT code for the host's permittivities, gap in HSE06 and competing phases, with our own scripts for the search, the relaxations and the size correction", "known_error": "As it's run here, against 16 measured levels of s and p elements on a site (12 in Si or Ge), this method was 0.09 eV off on average, or 7% of the gap (34% at worst), where guessing mid-gap is 31% off. That passed our mark. It gave no value for 2 more. The tests of the method as it's run here weren't blind: the calculation, and our rules for which values count, were refined after results on those cases had been seen, though nothing was fitted to them. Formation energies were checked only for 8 interstitial 3d metals in Si, and were 0.43 eV (16%) from measured ones on average, and mostly too low.", "formation_energies": "They are VASP's, all shifted by under 0.01 eV, which is our DFT code's difference from it on single points at a charge of +1, each with its own elements. That is because VASP's PAW files here are lighter."}, "values": {"host_band_gap_in_HSE06_eV": 1.36, "stable_charges": [2, 1, 0], "transition_levels": [{"charges": "+2/+1", "above_valence_band_eV": 0.66, "below_conduction_band_eV": 0.7}, {"charges": "+1/0", "above_valence_band_eV": 1.1, "below_conduction_band_eV": 0.26}], "formation_energy_with_fermi_level_at_valence_band_top_eV": {"+2": 0.29, "+1": 0.95, "0": 2.04, "-1": 3.81, "-2": 5.61}, "formation_energy_with_fermi_level_in_mid_gap_eV": 1.63, "growth_for_these_energies": {"favours_the_defect": "most", "chemical_potentials_from_elements_at_0_K_eV": {"Sb": 0.0, "Ga": -0.9}, "in_equilibrium_with": ["elemental As", "elemental Sb"]}, "unpaired_electrons": {"+2": 0, "+1": 1, "0": 0}, "capture_of_a_carrier": {"check_of_the_relaxation_energy": {"method": "r²SCAN in VASP, on its own structures, corrected for each cell's size", "in_the_first_supercell_at_one_k_point_eV": 0.22, "in_128_atoms_with_four_k_points_eV": 0.15, "note": "If the defect's level is nearly degenerate, those four can hide a real Jahn–Teller distortion, and that cell's value may itself be too low."}, "doubt": "In r²SCAN a larger supercell with four k-points makes the relaxation energy 32% lower. If the defect's level is nearly degenerate, those four can hide a real Jahn–Teller distortion, and that cell's value may itself be too low. Neither cell's value is known to be right. This capture's own is the first cell's, so it and the distance, Huang–Rhys factor, barrier and emission that go with it can't be trusted. The zero-phonon line doesn't depend on it.", "charge_before": 2, "captures": "electron", "zero_phonon_line_eV": 0.7, "relaxation_energy_eV": 0.22, "mean_phonon_energy_meV": 23, "huang_rhys_factor": null, "classical_barrier_to_nonradiative_capture_eV": null, "emission_peak_if_radiative_eV": null, "emission_width_at_300_K_eV": null}}, "bader_charges": {"method": "Bader's partition of r²SCAN's density in our DFT code, on VASP's structures and spins, in units of e. They are usually much smaller than formal charges.", "by_the_cell's_charge": {"+2": {"guest": 0.59, "atom_that_it_replaces": 0.77, "nearest_neighbours": [{"element": "As", "count": 4, "mean_charge": -0.58, "in_the_perfect_crystal": -0.77}]}, "+1": {"guest": 0.58, "atom_that_it_replaces": 0.77, "nearest_neighbours": [{"element": "As", "count": 4, "mean_charge": -0.66, "in_the_perfect_crystal": -0.77}]}, "0": {"guest": 0.56, "atom_that_it_replaces": 0.77, "nearest_neighbours": [{"element": "As", "count": 4, "mean_charge": -0.72, "in_the_perfect_crystal": -0.77}]}}}, "second_code": {"method": "Our DFT code repeated the stable states in r²SCAN as single points on VASP's structures and spins, with its own PAW files and its own energies of the elements. It then searched each for a lower electronic state, with the spin free and the atoms held. The structures, the band edges, any change in a larger supercell and any hydrogen-like estimate are taken from the first calculation, so those aren't checked.", "levels_above_valence_band": {"(+2/+1)": {"VASP_eV": 0.66, "dft_eV": 0.67, "difference_as_percent_of_the_gap": 0.9}, "(+1/0)": {"VASP_eV": 1.1, "dft_eV": 1.1, "difference_as_percent_of_the_gap": 0.2}}, "formation_energy_from_the_elements_in_mid_gap": {"VASP_eV": 2.53, "dft_eV": 2.53, "difference_as_percent": 0.2}, "search_by_charge": {"+2": "It found no state more than 0.05 eV lower.", "+1": "It found no state more than 0.05 eV lower.", "0": "It found no state more than 0.05 eV lower."}}, "g0w0": {"method": "Our DFT code ran G₀W₀ from r²SCAN, without spin–orbit coupling, on the host's own cell, with a k-mesh of 4×4×4, and on the defect's closed shells, with the supercell's 54 sites and one k-point. A closed shell's quasiparticle gives the level with the atoms held, and our own code corrects that for the cell's size, taking its charge as a point. VASP's energy of the relaxation that follows is added where an electron leaves, and subtracted where one arrives. A level that takes several electrons at once is the mean of its steps. These levels weren't converged in the cell's size or checked against measurements, and a d or f level can depend strongly on the functional from which G₀W₀ starts.", "host's_gap_eV": 1.41, "levels": {"(+2/+1)": {"r²SCAN's_level_as_percent_of_HSE06's_gap": 48, "G₀W₀'s_level_above_its_valence_band_eV": 0.79, "as_percent_of_its_gap": 56, "steps": [{"from_charge": 2, "to_charge": 1, "G₀W₀'s_level_with_the_atoms_held_eV": 0.97, "r²SCAN's_relaxation_energy_eV": 0.22, "change_in_a_larger_supercell_eV": 0.03}]}, "(+1/0)": {"r²SCAN's_level_as_percent_of_HSE06's_gap": 81, "G₀W₀'s_level_above_its_valence_band_eV": 1.17, "as_percent_of_its_gap": 83, "steps": [{"from_charge": 0, "to_charge": 1, "G₀W₀'s_level_with_the_atoms_held_eV": 0.52, "r²SCAN's_relaxation_energy_eV": 0.56, "change_in_a_larger_supercell_eV": 0.1}]}}}}, "HSE06": {"method": {"name": "HSE06 supercell at one k-point, with the atoms relaxed from where r²SCAN left them after a search in PBEsol, and corrected for its size, with r²SCAN's changes of energy in a larger supercell of 128 atoms at four k-points", "program": "Our DFT code, after the semilocal runs in VASP 6.6.1, with our own scripts for the search, the relaxations and the size correction", "known_error": "As it's run here, against 18 measured levels of s and p elements on a site (13 in Si or Ge), this method was 0.08 eV off on average, or 9% of the gap (36% at worst), and mostly too high, where guessing mid-gap is 32% off. That passed our mark. The tests of the method as it's run here weren't blind: the calculation, and our rules for which values count, were refined after results on those cases had been seen, though nothing was fitted to them."}, "values": {"host_band_gap_eV": 1.36, "stable_charges": [2, 1, 0], "transition_levels": [{"charges": "+2/+1", "above_valence_band_eV": 0.78, "below_conduction_band_eV": 0.58}, {"charges": "+1/0", "above_valence_band_eV": 1.12, "below_conduction_band_eV": 0.23}], "capture_of_a_carrier": {"check_of_the_relaxation_energy": {"method": "r²SCAN in VASP, on its own structures, corrected for each cell's size", "in_the_first_supercell_at_one_k_point_eV": 0.22, "in_128_atoms_with_four_k_points_eV": 0.19}, "charge_before": 1, "captures": "hole", "zero_phonon_line_eV": 0.78, "relaxation_energy_eV": 0.27, "mean_phonon_energy_meV": 24, "huang_rhys_factor": 11.3, "classical_barrier_to_nonradiative_capture_eV": 0.24, "emission_peak_if_radiative_eV": 0.51, "emission_width_at_300_K_eV": 0.29}}}, "DD-RSH-CAM": {"method": {"name": "DD-RSH-CAM supercell at one k-point, with the atoms relaxed from where r²SCAN left them after a search in PBEsol, and corrected for its size, with r²SCAN's changes of energy in a larger supercell of 128 atoms at four k-points", "program": "Our DFT code, after the semilocal runs in VASP 6.6.1, with our own scripts for the search, the relaxations and the size correction", "known_error": "As it's run here, against 16 measured levels of s and p elements on a site (13 in Si or Ge), this method was 0.10 eV off on average, or 10% of the gap (42% at worst), and mostly too high, where guessing mid-gap is 31% off. That passed our mark. It gave no value for 2 more. The tests of the method as it's run here weren't blind: the calculation, and our rules for which values count, were refined after results on those cases had been seen, though nothing was fitted to them."}, "values": {"host_band_gap_eV": 1.57, "stable_charges": [2, 1, 0], "transition_levels": [{"charges": "+2/+1", "above_valence_band_eV": 0.81, "below_conduction_band_eV": 0.76}, {"charges": "+1/0", "above_valence_band_eV": 1.1, "below_conduction_band_eV": 0.47}], "capture_of_a_carrier": {"check_of_the_relaxation_energy": {"method": "r²SCAN in VASP, on its own structures, corrected for each cell's size", "in_the_first_supercell_at_one_k_point_eV": 0.22, "in_128_atoms_with_four_k_points_eV": 0.19}, "charge_before": 1, "captures": "hole", "zero_phonon_line_eV": 0.81, "relaxation_energy_eV": 0.27, "mean_phonon_energy_meV": 24, "huang_rhys_factor": 11.2, "classical_barrier_to_nonradiative_capture_eV": 0.28, "emission_peak_if_radiative_eV": 0.55, "emission_width_at_300_K_eV": 0.29}}}}, "formation_energy_from_the_elements_in_mid_gap": {"about": "The guest comes from its element at 0 K, and any atom that it replaces returns to its own, so no compound limits their chemical potentials. The Fermi level is in the middle of HSE06's gap, and each method has its own lowest charge there. The elements have r²SCAN's structures and magnetic orders in each method, but for weak moments and moves worth under 0.05 eV, and any change that r²SCAN found in a larger supercell is added in each. Unless it's noted otherwise, the r²SCAN and rev-vdW-DF2 values are VASP's, shifted by our DFT code's difference from it on single points in r²SCAN. The HSE06 value comes from the same code and supercells as its levels, with no dispersion forces. The rev-vdW-DF2 value comes from single points in VASP on r²SCAN's structures and spins, at each charge within 0.5 eV of the lowest in r²SCAN. HSE06's and rev-vdW-DF2's formation energies haven't been checked against measurements. The charge in mid-gap is +1 in r²SCAN, +2 in HSE06, +1 in rev-vdW-DF2.", "r²SCAN": {"program": "VASP, shifted towards our DFT code", "charge": 1, "energy_eV": 2.53}, "HSE06": {"program": "our DFT code", "charge": 2, "energy_eV": 2.46, "by_charge_with_fermi_level_at_valence_band_top_eV": {"+2": 1.1, "+1": 1.88, "0": 3.0}}, "rev-vdW-DF2": {"program": "VASP, shifted towards our DFT code", "charge": 1, "energy_eV": 2.38}, "agreement": {"on_the_sign": "they agree", "spread_eV": 0.15, "spread_as_percent_of_the_mean_size": 6}}, "explaining_quantities": {"about": "These are for the first supercell, and the charges that came out stable, except those whose energy is only an estimate. Each functional relaxes from the last one's structure, and stops once it's predicted to gain under 8 meV more (16 in r²SCAN, after its first step), so distances may be a few hundredths of an Å off its own minimum, or still the last one's. One k-point can split bonds that should be equal, by as much as 6% for a soft centre in a narrow gap, and so a splitting of that size doesn't show a real distortion. A guest's move off its site may be false too. Orbitals are Kohn–Sham ones at the supercell's one k-point, which misses the band edges, and count from that functional's own valence-band top with no correction for the cell's charge, so they aren't transition levels. The nearest atoms needn't all be bonded.", "host_band_edges_on_r²SCAN's_structure_with_the_mean_potentials_aligned": {"r²SCAN": {"valence_band_top_eV": 0.0, "conduction_band_bottom_eV": 0.93}, "HSE06": {"valence_band_top_eV": -0.17, "conduction_band_bottom_eV": 1.19}}, "host_static_permittivity_in_r²SCAN_principal_values": [13.6, 13.6, 13.6], "r²SCAN": {"moments_and_shares": "within VASP's atomic spheres", "nearest_atoms_of_the_replaced_atom_Å": {"As": [2.45, 2.45, 2.45, 2.45]}, "by_charge": {"+2": {"no_atom_moved_in_this_functional": true, "nearest_atoms_Å": {"As": [2.62, 2.62, 2.62, 2.63]}, "guest_off_its_site_Å": 0.05, "largest_move_of_a_host_atom_Å": 0.21, "the_cell's_moment_μB": 0, "highest_filled_orbital": {"eV": -0.23, "percent_on_the_guest": 0}, "lowest_empty_orbital": {"eV": 0.92, "percent_on_the_guest": 21}}, "+1": {"no_atom_moved_in_this_functional": true, "nearest_atoms_Å": {"As": [2.65, 2.65, 2.67, 2.67]}, "guest_off_its_site_Å": 0.08, "largest_move_of_a_host_atom_Å": 0.26, "the_cell's_moment_μB": 1, "moment_on_the_guest_μB": 0.1, "highest_filled_orbital": {"eV": 0.69, "percent_on_the_guest": 22}, "lowest_empty_orbital": {"eV": 1.15, "percent_on_the_guest": 20}}, "0": {"nearest_atoms_Å": {"As": [2.64, 2.66, 2.66, 2.88]}, "largest_move_of_a_host_atom_Å": 0.36, "the_cell's_moment_μB": 0, "highest_filled_orbital": {"eV": 0.48, "percent_on_the_guest": 21}, "lowest_empty_orbital": {"eV": 1.59, "percent_on_the_guest": 24}}}}, "HSE06": {"moments_and_shares": "Hirshfeld's and Voronoi's, in our DFT code", "nearest_atoms_of_the_replaced_atom_Å": {"As": [2.45, 2.45, 2.45, 2.45]}, "by_charge": {"+2": {"nearest_atoms_Å": {"As": [2.59, 2.59, 2.6, 2.6]}, "guest_off_its_site_Å": 0.04, "largest_move_of_a_host_atom_Å": 0.17, "the_cell's_moment_μB": 0, "highest_filled_orbital": {"eV": -0.29, "percent_on_the_guest": 0}, "lowest_empty_orbital": {"eV": 1.41, "percent_on_the_guest": 15}}, "+1": {"nearest_atoms_Å": {"As": [2.63, 2.63, 2.66, 2.67]}, "guest_off_its_site_Å": 0.09, "largest_move_of_a_host_atom_Å": 0.26, "the_cell's_moment_μB": 1, "moment_on_the_guest_μB": 0.14, "highest_filled_orbital": {"eV": 0.75, "percent_on_the_guest": 17}, "lowest_empty_orbital": {"eV": 1.53, "percent_on_the_guest": 15}}, "0": {"nearest_atoms_Å": {"As": [2.63, 2.65, 2.66, 2.83]}, "largest_move_of_a_host_atom_Å": 0.36, "the_cell's_moment_μB": 0, "highest_filled_orbital": {"eV": 0.52, "percent_on_the_guest": 19}, "lowest_empty_orbital": {"eV": 2.01, "percent_on_the_guest": 21}}}}, "DD-RSH-CAM": {"moments_and_shares": "Hirshfeld's and Voronoi's, in our DFT code", "nearest_atoms_of_the_replaced_atom_Å": {"As": [2.45, 2.45, 2.45, 2.45]}, "by_charge": {"+2": {"nearest_atoms_Å": {"As": [2.58, 2.58, 2.59, 2.59]}, "guest_off_its_site_Å": 0.05, "largest_move_of_a_host_atom_Å": 0.17, "the_cell's_moment_μB": 0, "highest_filled_orbital": {"eV": -0.28, "percent_on_the_guest": 0}, "lowest_empty_orbital": {"eV": 1.46, "percent_on_the_guest": 15}}, "+1": {"nearest_atoms_Å": {"As": [2.62, 2.62, 2.66, 2.66]}, "guest_off_its_site_Å": 0.1, "largest_move_of_a_host_atom_Å": 0.26, "the_cell's_moment_μB": 1, "moment_on_the_guest_μB": 0.15, "highest_filled_orbital": {"eV": 0.78, "percent_on_the_guest": 17}, "lowest_empty_orbital": {"eV": 1.58, "percent_on_the_guest": 15}}, "0": {"nearest_atoms_Å": {"As": [2.63, 2.65, 2.66, 2.82]}, "largest_move_of_a_host_atom_Å": 0.39, "the_cell's_moment_μB": 0, "highest_filled_orbital": {"eV": 0.5, "percent_on_the_guest": 19}, "lowest_empty_orbital": {"eV": 2.04, "percent_on_the_guest": 21}}}}}, "structure": {"host": {"relaxed_in": "r²SCAN", "relaxed_by": "our DFT code", "cell": {"a": 5.668}, "sites": [["Ga", "4a", 0, 0, 0], ["As", "4c", 0.25, 0.25, 0.25]], "starting_structure": "a measured one from the Crystallography Open Database"}, "defect_in_r²SCAN": {"supercell_vectors_Å": [[-8.502, 0.0, 8.502], [0.0, 8.502, 8.502], [-8.502, 8.502, 0.0]], "the_16_nearest_atoms_from_the_guest_by_charge_Å": {"+2": [["As", 1.49, -1.56, -1.48], ["As", -1.47, -1.56, 1.5], ["As", -1.54, 1.47, -1.54], ["As", 1.54, 1.46, 1.55], ["Ga", -2.88, 2.83, 0.05], ["Ga", 0.05, 2.83, -2.88], ["Ga", 2.89, 2.83, -0.04], ["Ga", -0.04, 2.83, 2.89], ["Ga", -2.86, -0.01, 2.87], ["Ga", 2.87, -0.01, -2.86], ["Ga", -2.88, -0.12, -2.88], ["Ga", -2.86, -2.92, -0.06], ["Ga", -0.06, -2.92, -2.86], ["Ga", 2.89, -0.13, 2.89], ["Ga", 2.87, -2.92, 0.07], ["Ga", 0.08, -2.93, 2.88]], "+1": [["As", 1.49, 1.61, 1.49], ["As", -1.51, 1.57, -1.51], ["As", 1.55, -1.45, -1.62], ["As", -1.62, -1.45, 1.55], ["Ga", -0.02, -2.79, 2.84], ["Ga", 2.84, -2.8, -0.02], ["Ga", 2.83, 0.03, 2.83], ["Ga", -0.05, -2.8, -2.9], ["Ga", -2.9, -2.8, -0.04], ["Ga", -2.88, 0.02, -2.88], ["Ga", -0.07, 2.94, 2.84], ["Ga", 2.84, 2.94, -0.07], ["Ga", -2.93, 0.11, 2.87], ["Ga", 2.87, 0.11, -2.93], ["Ga", 0.02, 2.92, -2.88], ["Ga", -2.88, 2.92, 0.02]], "0": [["As", 1.14, 2.09, 1.14], ["As", 1.17, -1.08, -2.13], ["As", -2.14, -1.08, 1.17], ["As", -1.66, 1.67, -1.66], ["Ga", -0.5, -2.41, 2.45], ["Ga", 2.46, -2.42, -0.49], ["Ga", 2.46, 0.49, 2.47], ["As", 0.94, -3.73, 0.94], ["As", 0.95, -0.94, 3.8], ["As", 3.8, -0.94, 0.96], ["Ga", -0.43, -2.43, -3.32], ["Ga", -3.34, -2.43, -0.43], ["Ga", -0.47, 3.34, 2.46], ["Ga", 2.46, 3.34, -0.46], ["Ga", 2.47, 0.48, -3.38], ["Ga", -3.39, 0.48, 2.47]]}}}, "notes": {"on all the methods": ["Charges from +2 to −4 were calculated, in a supercell of 54 atoms whose images lie 12.0 Å apart. There, at one mean-value k-point, away from Γ, VASP relaxed 66 defect structures with PBEsol, and then, with r²SCAN, the best at each charge that the defect held. A relaxation stops, often at its first step in the second functional, once it is predicted to gain under 4 meV more in the first or 8 meV in the second (16 after its first step), and that gain is counted. One that runs out of steps may have up to 50 meV left. The size correction (after Kumagai and Oba) uses a static permittivity of 13.6. Of the structures in PBEsol, 32 began from random distortions, at charges of +2, +1, 0 and −1. Where PBEsol left other forms near the best there, the lowest few were relaxed in r²SCAN too. Last, nine in PBEsol began from the best structure of a nearby charge. That stage found no clearly lower state that is counted. Since the first supercell's size can decide between close structures, two more of them, at a charge of 0, were relaxed in r²SCAN in a larger one too. No clearly lower state came of that.", "Only the nearest neighbours are listed, so longer bonds may be left out.", "Every value leaves out spin–orbit coupling, which in r²SCAN narrows the host's gap by 0.11 eV (11%).", "The host was relaxed with its symmetry kept. On a coarser k-mesh that both codes took, VASP's gap with the supercell's PAW files differs from our DFT code's in HSE06 by −0.016 eV (−1.2%), and in DD-RSH-CAM by −0.075 eV (−4.7%). The conduction-band bottom is set by our DFT code's gap, so depths below it from VASP's cells would change by as much against VASP's own.", "DD-RSH-CAM's share of exact exchange comes from the electronic permittivity in r²SCAN, and wasn't made self-consistent. Fitted to the screening in the random-phase approximation on r²SCAN's bands, its inverse range is 1.20 Å⁻¹.", "The search can still miss a lower structure. In 91 settled defects of a random sample, twelve further random starting structures at each charge that they held lowered the least energy at some Fermi level by over 0.1 eV in 11, in r²SCAN's first supercell. The median of those falls was 0.4 eV (17% of the gap), and the largest 1.9 eV. Counting unstable charges too, 27 of 424 states fell by over 0.1 eV. This record's values include no such further random structures.", "To scale any error here, 0.1 eV is 7.4% of this crystal's gap in HSE06. The tests and other runs of ours that the methods' notes cite mostly used earlier builds of the programs."], "on r²SCAN": ["Aligned by the mean electrostatic potential, HSE06's valence-band top lies 0.17 eV below r²SCAN's, and its conduction-band bottom 0.25 eV above r²SCAN's, whose gap is 0.93 eV with the supercell's settings. Unless it is said below, a deep level stays put while those edges move, so its depth changes by that edge's shift.", "With r²SCAN, VASP also relaxed the states that are stable or nearly so in a larger supercell, of 128 atoms whose images lie 16.0 Å apart, and corrected them likewise. That changed their energies by 0.00 eV at +2, +0.03 eV at +1 and +0.13 eV at 0. In that cell they and the perfect crystal were last relaxed with four k-points in place of one, which by itself changed their energies by up to 0.07 eV. The results include those changes, while the structures and the relaxation that follows a capture are the first cell's. Any other charge takes the change of the nearest one that was repeated. Counting from the valence-band top, the first cell alone gave (+2/+1) at 0.62 eV; (+1/0) at 1.00 eV. A still larger cell might move (+1/0) by up to as much again, either way.", "No negative state was found to be stable in the gap (though the crossing (0/−1) lies only 0.41 eV inside the conduction band).", "At a charge of +2, it has 4 As at 2.62 Å, where Ga had 4 As at 2.45 Å. At a charge of +1, with one unpaired electron and 75% of the atoms' spin on three As and one Sb, it has 4 As at 2.66 Å, where Ga had 4 As at 2.45 Å. At a charge of 0, it has 4 As at 2.64 to 2.88 Å, where Ga had 4 As at 2.45 Å, and lies 0.8 Å off the site.", "At a charge of +2 the defect can capture an electron from the conduction-band bottom, which frees 0.70 eV. The atoms then move, by 2.8 amu^½ Å in mass-weighted distance, and give 0.22 eV to phonons. By the forces that set off that motion, the phonons' mean energy is 23 meV. Any error in HSE06's gap passes into these energies. In our tests of an earlier version of this method in GaN, emission peaks were 0.15 to 0.9 eV too low, or 4 to 26% of its gap. In r²SCAN a larger supercell with four k-points makes the relaxation energy 32% lower. If the defect's level is nearly degenerate, those four can hide a real Jahn–Teller distortion, and that cell's value may itself be too low. Neither cell's value is known to be right. This capture's own is the first cell's, so it and the distance, Huang–Rhys factor, barrier and emission that go with it can't be trusted. The zero-phonon line doesn't depend on it.", "These further numbers aren't settled. At a charge of +1 the search for a trapped electron found one that is bound by 0.69 eV, but only 21% of it lies on its leading atom. The distortion that traps the electron costs 0.26 eV, so that its light would peak at 0.40 eV.", "With the Fermi level at the valence-band top, the formation energy is 7.63 eV at a charge of −3 and 9.98 eV at −4. By these runs those charges are never stable, and in a larger cell the defect may not keep them.", "The chemical potentials rest on energies at 0 K in r²SCAN, by our DFT code, of the elements, the host and any competing phases, each relaxed within its symmetry and searched for lower magnetic states in small cells. Those phases were picked from lists of known and predicted crystals by earlier calculations and learned potentials' estimates, so one may have been missed. Unmeasured cells that seem to be only the host with a little of the guest weren't counted."], "on HSE06": ["Our DFT code then relaxed the perfect cell and seven of the defect's structures in HSE06, on the same lattice. The perfect cell's atoms hardly moved. The valence-band top is the perfect cell's highest level, moved by HSE06's step from its k-point to the true top, and the gap of 1.4 eV is HSE06's by our DFT code.", "At each structure's end our DFT code searched for a lower electronic state, with the net spin free. The atoms were held in that search, so it can miss a state that is lower only once they have moved. For the states that count it found none more than 0.03 eV lower.", "With r²SCAN, VASP also relaxed the states that are stable or nearly so in a larger supercell, of 128 atoms whose images lie 16.0 Å apart, and corrected them likewise. That changed their energies by 0.00 eV at +2, +0.03 eV at +1 and +0.13 eV at 0. In that cell they and the perfect crystal were last relaxed with four k-points in place of one, which by itself changed their energies by up to 0.07 eV. HSE06 wasn't run in that cell, and its energies at those charges are given the same changes. A still larger cell might move a level by up to as much again, either way. Any other charge takes the change of the nearest one that was repeated.", "As the Fermi level rises through the gap, the defect's charge goes from +2 to +1, then 0. (+2/+1) lies 0.78 eV above the valence-band top and 0.58 eV below the conduction-band bottom. (+1/0) lies 1.12 eV above the valence-band top and 0.23 eV below the conduction-band bottom. No negative state was found to be stable in the gap (though the crossing (0/−1) lies only 0.49 eV inside the conduction band).", "Counting from the valence-band top, the study from r²SCAN's energies, in the same gap, has (+2/+1) at 0.65 eV; (+1/0) at 1.10 eV.", "At a charge of +2, it has 4 As at 2.59 Å, where Ga had 4 As at 2.45 Å. At a charge of +1, with one unpaired electron and 64% of the atoms' spin on three As and one Sb, it has 4 As at 2.63 to 2.67 Å, where Ga had 4 As at 2.45 Å. At a charge of 0, it has 4 As at 2.63 to 2.83 Å, where Ga had 4 As at 2.45 Å, and lies 0.7 Å off the site.", "The defect's own relaxation in HSE06 gained 0.01 eV at +2, 0.00 eV at +1, 0.01 eV at 0, 0.01 eV at −1, 0.02 eV at −2, 0.01 eV at −3 and 0.01 eV at −4.", "At a charge of +1 the defect can capture a hole from the valence-band top, which frees 0.78 eV. The atoms then move, by 3.2 amu^½ Å in mass-weighted distance, and give 0.27 eV to phonons, so the emission peaks at 0.51 eV. Of that relaxation, 0.03 eV is the correction for the cell's size, mostly for the ions' polarisation beyond it. The motion and its forces are only those within the cell. By the forces that set off that motion, the phonons' mean energy is 24 meV, and so the Huang–Rhys factor is 11. That makes the band 0.19 eV wide at half its height in the cold, and 0.29 eV at 300 K. The two states' parabolas cross 0.24 eV up, which is the classical barrier to capture without light. Any error in HSE06's gap passes into these energies. Stiff modes rule the phonons' mean energy, so the Huang–Rhys factor is a lower bound. This hybrid's light, as it's calculated here, wasn't checked against measurement."], "on DD-RSH-CAM": ["Our DFT code then relaxed the perfect cell and seven of the defect's structures in DD-RSH-CAM, on the same lattice. The perfect cell's atoms hardly moved. The valence-band top is the perfect cell's highest level, moved by DD-RSH-CAM's step from its k-point to the true top, and the gap of 1.6 eV is DD-RSH-CAM's by our DFT code. DD-RSH-CAM's share of exact exchange falls from 100% at short range to 9% at long range, which is the inverse of the crystal's electronic permittivity, and is half way between at 0.4 Å.", "At each structure's end our DFT code searched for a lower electronic state, with the net spin free. The atoms were held in that search, so it can miss a state that is lower only once they have moved. For the states that count it found none more than 0.03 eV lower.", "With r²SCAN, VASP also relaxed the states that are stable or nearly so in a larger supercell, of 128 atoms whose images lie 16.0 Å apart, and corrected them likewise. That changed their energies by 0.00 eV at +2, +0.03 eV at +1 and +0.13 eV at 0. In that cell they and the perfect crystal were last relaxed with four k-points in place of one, which by itself changed their energies by up to 0.07 eV. DD-RSH-CAM wasn't run in that cell, and its energies at those charges are given the same changes. A still larger cell might move a level by up to as much again, either way. Any other charge takes the change of the nearest one that was repeated.", "As the Fermi level rises through the gap, the defect's charge goes from +2 to +1, then 0. (+2/+1) lies 0.81 eV above the valence-band top and 0.76 eV below the conduction-band bottom. (+1/0) lies 1.10 eV above the valence-band top and 0.47 eV below the conduction-band bottom. No negative state was found to be stable in the gap (though the crossing (0/−1) lies only 0.29 eV inside the conduction band).", "Counting from the valence-band top, the study from r²SCAN's energies, in HSE06's gap of 1.4 eV, has (+2/+1) at 0.65 eV; (+1/0) at 1.10 eV. That puts (+2/+1) 0.70 eV and (+1/0) 0.26 eV below HSE06's conduction-band bottom.", "At a charge of +2, it has 4 As at 2.59 Å, where Ga had 4 As at 2.45 Å. At a charge of +1, with one unpaired electron and 64% of the atoms' spin on three As and one Sb, it has 4 As at 2.62 to 2.66 Å, where Ga had 4 As at 2.45 Å. At a charge of 0, it has 4 As at 2.63 to 2.82 Å, where Ga had 4 As at 2.45 Å, and lies 0.8 Å off the site.", "At a charge of −2 it can rearrange, but the best such structure that was found misses being stable by 0.48 eV where it comes nearest: it has 4 As at 2.62 to 2.97 Å and 2 Ga at 2.82 to 3.13 Å, where Ga had 4 As at 2.45 Å, and lies 1.1 Å off the site, and one As atom has moved 1.3 Å away from the defect's site.", "The defect's own relaxation in DD-RSH-CAM gained 0.01 eV at +2, 0.01 eV at +1, 0.02 eV at 0, 0.02 eV at −1, 0.02 eV at −2, 0.02 eV at −3 and 0.03 eV at −4.", "At a charge of +1 the defect can capture a hole from the valence-band top, which frees 0.81 eV. The atoms then move, by 3.3 amu^½ Å in mass-weighted distance, and give 0.27 eV to phonons, so the emission peaks at 0.55 eV. Of that relaxation, 0.03 eV is the correction for the cell's size, mostly for the ions' polarisation beyond it. The motion and its forces are only those within the cell. By the forces that set off that motion, the phonons' mean energy is 24 meV, and so the Huang–Rhys factor is 11. That makes the band 0.19 eV wide at half its height in the cold, and 0.29 eV at 300 K. The two states' parabolas cross 0.28 eV up, which is the classical barrier to capture without light. Any error in DD-RSH-CAM's gap passes into these energies. Stiff modes rule the phonons' mean energy, so the Huang–Rhys factor is a lower bound. This hybrid's light, as it's calculated here, wasn't checked against measurement."]}, "run_times": ["HSE06 single point, with a search for lower states, in our DFT code (54 atoms): 153 s on 8 vCPUs (AMD EPYC).", "HSE06 relaxation, with a search for lower states, in our DFT code (54 atoms): 97 s on 8 vCPUs (AMD EPYC).", "HSE06 band edges of the host in our DFT code (2 atoms): 4 s on 16 vCPUs (AMD EPYC).", "HSE06 relaxation, with a search for lower states, in our DFT code, 7 runs (54 atoms): 13 to 22 s each on one H200.", "DD-RSH-CAM single point, with a search for lower states, in our DFT code (54 atoms): 197 s on 8 vCPUs (AMD EPYC).", "DD-RSH-CAM relaxation, with a search for lower states, in our DFT code (54 atoms): 93 s on 8 vCPUs (AMD EPYC).", "DD-RSH-CAM band edges of the host in our DFT code (2 atoms): 6 s on 16 vCPUs (AMD EPYC).", "DD-RSH-CAM relaxation, with a search for lower states, in our DFT code, 7 runs (54 atoms): 17 to 24 s each on one H200.", "HSE06 single point, with a search for lower states, in our DFT code (54 atoms): 10 s on one H200.", "DD-RSH-CAM single point, with a search for lower states, in our DFT code (54 atoms): 10 s on one H200.", "HSE06 single point of a reference in our DFT code, 2 runs (2 to 4 atoms): 18 to 23 s each on 8 vCPUs (AMD EPYC).", "r²SCAN single point, with a search for lower states, in our DFT code, 4 runs (54 atoms): 32 to 80 s each on 8 vCPUs (AMD EPYC).", "r²SCAN single point of a reference in our DFT code, 2 runs (2 to 4 atoms): 4 to 5 s each on 8 vCPUs (AMD EPYC).", "G₀W₀ of the host in our DFT code (2 atoms): 6 s on 16 vCPUs (AMD EPYC).", "G₀W₀ of a doped supercell in our DFT code, 2 runs (54 atoms): 55 to 56 s each on 16 vCPUs (AMD EPYC)."]}